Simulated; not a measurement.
{"formula": "Ba2LaAg5S6", "space_group": "C2/m", "property": "point defect", "of": {"defect": "N on S's site", "site": ["S", "4i", 0.1322, 0, 0.4477]}, "method": {"name": "r²SCAN supercell at one k-point, searched from several starting structures in PBEsol, corrected for its size, and set against HSE06's band edges", "program": "VASP 6.6.1, with our DFT code for the band edges and the permittivity, and pydefect 0.10.1 for the correction", "known_error": "Twenty-four acceptors' levels were 0.26 eV from measured ones on average, and mostly too deep; formation energies were 0.5 eV off for Schottky and Frenkel pairs, nearly all in halides, and a like calculation of neutral oxygen vacancies was 0.8 eV off."}, "notes": ["N₂ is taken as no richer than at 1000 K and 1 bar, and all else is at 0 K.", "Only the nearest neighbours are listed, so longer bonds may be left out.", "The remaining notes are on the crystal's structure and ground state.", "r²SCAN puts Cu's and Ag's filled d levels too high, so such a compound's gap is typically 0.6 to 1.1 eV too narrow, and can close."], "caution": "Some of these results are doubtful; see the notes after them.", "structure": {"cell": {"a": 14.033, "b": 4.266, "c": 11.261, "beta": 94.75}, "sites": [["Ag", "2a", 0, 0, 0], ["Ag", "4i", 0.0195, 0, 0.2533], ["Ag", "4i", 0.3563, 0, 0.0358], ["Ba", "4i", 0.251, 0, 0.709], ["La", "2d", 0, 0.5, 0.5], ["S", "4i", 0.1322, 0, 0.4477], ["S", "4i", 0.1581, 0, 0.0996], ["S", "4i", 0.414, 0, 0.2574]], "relaxed_in": "r²SCAN", "starting_structure": "a measured one from the Crystallography Open Database"}, "values": {"host_band_gap_eV": 2.25, "stable_charges": [1, -1], "further_charges_may_be_stable": true, "transition_levels": [{"charges": "+1/-1", "above_valence_band_eV": 0.38, "below_conduction_band_eV": 1.87}], "formation_energy_with_fermi_level_at_valence_band_top_eV": {"+1": 4.15, "-1": 4.92}, "formation_energy_with_fermi_level_in_mid_gap_eV": 3.79, "growth_for_these_energies": {"favours_the_defect": "most", "chemical_potentials_from_elements_at_0_K_eV": {"N": -1.03, "S": -0.59}, "in_equilibrium_with": ["elemental Ag", "N₂ gas at 1000 K and 1 bar", "solid BaLaAgS₃ from OQMD", "solid BaS from the Materials Project"]}}, "ground_state": {"method": "r²SCAN", "program": "our DFT code", "energy_above_hull_meV_per_atom": 0, "magnetic_order": "none"}, "notes_on_the_results": {"notes": ["Charges from +3 to −1 were calculated, in a supercell of 56 atoms whose images lie 9.5 Å apart. There, at one mean-value k-point, away from Γ, VASP relaxed 18 defect structures with PBEsol, and then, with r²SCAN, the best at each charge that the defect held. A relaxation stops, often at its first step in the second functional, once it is predicted to gain under 4 meV more in the first or 8 meV in the second, and that gain is counted. One that runs out of steps may have up to 50 meV left. The size correction (after Kumagai and Oba) uses a static permittivity of 13.2 to 14.9 by axis. Of three sites it is on the one that is lowest at a charge of −1, by 0.10 and 0.64 eV in PBEsol. Its other charges were started only there, and on another site its levels may differ.", "Aligned by the mean electrostatic potential, HSE06's valence-band top lies 0.47 eV below r²SCAN's, and its conduction-band bottom 0.10 eV above r²SCAN's, whose gap is 1.68 eV with the supercell's settings. Unless it is said below, a deep level stays put while those edges move, so its depth changes by that edge's shift.", "The level (+1/−1) takes more than one electron at once, but there the charge 0 lies 0.08 eV higher with its hole self-trapped (and its self-interaction taken out), so near that a negative U isn't shown.", "At a charge of −1, it has 2 La at 2.29 Å, 1 Ag at 2.33 Å and 1 Ba at 3.19 Å, where S had 1 Ag at 2.59 Å, 2 La at 2.92 Å and 3 Ba at 3.26 to 3.29 Å (of which 2 Ba are now 3.60 to 3.66 Å away), and lies 0.5 Å off the site. At a charge of +1, it has 1 S at 1.77 Å, 2 La at 2.34 Å and 1 Ag at 2.38 Å, where S had 1 Ag at 2.59 Å, 2 La at 2.92 Å and 3 Ba at 3.26 to 3.29 Å (of which 3 Ba are now 4.19 to 4.90 Å away), and lies 1.9 Å off the site.", "The following capture's numbers are only for information, and aren't settled, since one of its two states is never stable. At a charge of 0 the defect can capture an electron from the conduction-band bottom, which frees 1.95 eV. The atoms then move, by 4.5 amu^½ Å in mass-weighted distance, and give 0.44 eV to phonons, so the emission peaks at 1.51 eV. Of that relaxation, 0.14 eV is the correction for the cell's size, mostly for the ions' polarisation beyond it. The motion and its forces are only those within the cell. By the forces that set off that motion, the phonons' mean energy is 32 meV, and so the Huang–Rhys factor is 14. That makes the band 0.28 eV wide at half its height in the cold, and 0.38 eV at 300 K. The two states' parabolas cross 1.3 eV up, which is the classical barrier to capture without light. Any error in HSE06's gap passes into these energies. This capture is at the level (0/−1), 0.31 eV above the valence-band top and 1.95 eV below the conduction-band bottom. That isn't among the levels above, since the state at a charge of 0 misses being stable by 0.08 eV where it comes nearest. In that state the hole traps itself. 28% of its orbital is on one Ag, with 26% on one N nearby. The Ag's bond to N, of 2.33 Å, shortens by 0.12 Å, and its 3 bonds to S, of 2.64 to 2.68 Å, shorten by between 0.02 and 0.06 Å.", "Much of the conduction-band bottom lies on La, whose 4f levels r²SCAN misplaces, so the defect's levels are less sure than usual.", "These further numbers aren't settled. A state at a charge of +2 isn't counted, since this method can't put a further, loosely held hole on the same footing as the trapped first one. If it is counted, then by r²SCAN's own states, at +3, +2, +1, 0 and −1, without the trapped one, (+2/−1) lies 0.39 eV above the valence-band top.", "With the Fermi level at the valence-band top, the formation energy is 4.61 eV at a charge of 0. By these runs that charge is never stable."]}, "run_times": {"this_property": ["Our DFT code, r²SCAN single point (14 atoms, 36 k-points): 9 s on 4 vCPUs (AMD EPYC 9R45).", "Our DFT code, HSE06 single point with band energies (14 atoms, 36 k-points, bands at 2 k-points): 2.4 min on 16 vCPUs (AMD EPYC).", "Our DFT code, r²SCAN single point with band energies (14 atoms, 60 k-points, bands at 4 k-points): 10 s on 4 vCPUs (AMD EPYC).", "Our DFT code, r²SCAN DFPT Γ-point phonons, permittivity and Born charges with their ground state (14 atoms, 60 k-points, further k-points of its own for the field's response): 69 s on 16 vCPUs (AMD EPYC).", "pydefect, finite-size charge corrections, 23 runs: 2 to 3 s each on 4 vCPUs, summing to 53 s.", "Its runs, timed or not, include those on the perfect crystal, and any on an element, but not those behind its hull of competing phases."]}}